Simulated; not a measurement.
{"formula": "SnB2O3F2", "space_group": "P31m", "property": "surface energy and band edges", "of": {"face": "(1 0 -1 1)", "terminations": ["half a plane of F, with O at 0.99 Å beneath it as cut", "half a plane of F, with O at 0.20 Å beneath it as cut"]}, "method": {"name": "r²SCAN on a slab", "program": "dft"}, "notes": ["The cut leaves half of one plane on each side, and a face that ends in a whole plane can have very different values.", "The cut breaks 3.6 B–O (1.47 Å), 3.6 Sn–O (2.27 Å) and 1.8 B–F (1.41 Å) bonds per nm², for the two new faces together.", "The slab's two sides differ, so its energy and stress are their means, and any pair of numbers is in the order of the terminations.", "The slab is bare and stoichiometric. A learned potential (PET-OMat) chose its cut.", "The values leave out spin–orbit coupling.", "The remaining notes are on the crystal's structure and ground state.", "The gap in r²SCAN is typically 20 to 30% too narrow, by our tests."], "caution": "Some of these results are doubtful; see the notes after them.", "structure": {"cell": {"a": 4.509, "c": 4.78}, "sites": [["Sn", "1a", 0, 0, 0], ["B", "2b", "1/3", "2/3", 0.3987], ["O", "3c", 0.3941, 0, 0.2948], ["F", "2b", "1/3", "2/3", 0.6945]], "relaxed_in": "r²SCAN", "starting_structure": "a calculated one from the Open Quantum Materials Database", "slab": {"atoms": 96, "thickness_A": 18.1, "surface_cell": {"a": 6.57, "b": 9.02, "gamma": 110.1}}}, "values": {"mean_surface_energy_J_per_m2": null, "ionisation_energy_eV": null, "electron_affinity_eV": null}, "ground_state": {"method": "r²SCAN", "program": "dft", "energy_above_hull_meV_per_atom": 0, "magnetic_order": "none"}, "notes_on_the_results": {"notes": ["As cut, the slab has an electric field inside, from a polar cut or from charge that passes between its sides, and it wasn't relaxed. Another termination of this face needn't have one. Such a field tilts a slab's levels, and makes its energy depend on its thickness. So its figures are unreliable, and none is given as a value."], "on_the_method": {"known_error": "None applies, since it gives no value."}}, "run_times": {"this_property": ["The learned potential PET-OMat, first guess at the structure, which DFT may not use (8 atoms): 9 s on 4 vCPUs (AMD EPYC).", "The learned potential PET-OMat, screening and relaxations of candidate slabs, 5 runs (at most 128 atoms): from 72 s (1 face) to 6.2 min (13 faces) on 16 vCPUs, summing to 20 min.", "r²SCAN relaxation in a fixed cell, 2 runs (8 k-points, cell with vacuum): 42 s (48 atoms, 8 steps) and 69 s (80 atoms, 10 steps) on 16 vCPUs (AMD EPYC).", "r²SCAN single point, 13 runs: from 20 s (8 atoms, 2,592 k-points) to 8.8 min (144 atoms, 42 k-points, cell with vacuum) on 16 vCPUs (AMD EPYC), summing to 24 min.", "r²SCAN single point, 7 runs: from 9 s (8 atoms, 192 k-points) to 41 s (48 atoms, 6 k-points, cell with vacuum) on 4 vCPUs (AMD EPYC), summing to 2.5 min.", "r²SCAN single point with band energies (80 atoms, 15 k-points, bands at 22 k-points, cell with vacuum): 87 s on 16 vCPUs (AMD EPYC).", "r²SCAN single point with band energies, 2 runs (8 atoms, bands at 1 k-point): 8 s (4×4×4 k-mesh) and 8 s (96 k-points) on 4 vCPUs (AMD EPYC).", "HSE06 single point with band energies (8 atoms, 4×4×4 k-mesh, bands at 1 k-point): 14 s on 16 vCPUs (AMD EPYC).", "HSE06 single point (48 atoms, 6 k-points, cell with vacuum): 9.0 min on 16 vCPUs (AMD EPYC).", "Together these used 15 vCPU-hours.", "These runs were for 6 cuts of its faces together."]}}